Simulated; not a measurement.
{"formula": "C18H32N8O2", "space_group": "P-1", "property": "Bader charges", "method": {"name": "r²SCAN+rVV10, with Bader's analysis of the density", "program": "our DFT code", "known_error": "In our tests on over 100 crystals, our DFT code's and VASP's mean charges of an element differed by 0.01 e in the median, and by about 0.3 e at most, in perchlorates, where our DFT code's match a calculation with all the electrons."}, "notes": ["Sites are numbered by element in the order of the structure's list, and are given only where an element's atoms differ by 0.05 e or more.", "A Bader charge is not an oxidation state: in a salt it's usually smaller, and in an alloy it also counts how the atoms share the space.", "Our own script averages the atoms' charges, and gives any maximum of the density on a bond between two like atoms of a non-metal or metalloid to those atoms.", "The remaining notes are on the crystal's structure and ground state.", "In a crystal of molecules, the gap in r²SCAN+rVV10 was typically 35 to 45% narrower than by G₀W₀ in our tests."], "structure": {"cell": {"a": 7.487, "b": 8.26, "c": 8.736, "alpha": 101.66, "beta": 102.62, "gamma": 101.91}, "sites": [["C", "2i", 0.0212, 0.1601, 0.2071], ["C", "2i", 0.0947, 0.0165, 0.2595], ["C", "2i", 0.1744, 0.2948, 0.18], ["C", "2i", 0.2251, 0.857, 0.6297], ["C", "2i", 0.2737, 0.7464, 0.4915], ["C", "2i", 0.3426, 0.4989, 0.8824], ["C", "2i", 0.3781, 0.6229, 0.0395], ["C", "2i", 0.3918, 0.9277, 0.7796], ["C", "2i", 0.4512, 0.3848, 0.8452], ["H", "2i", 0.0169, 0.0834, 0.7268], ["H", "2i", 0.0524, 0.2934, 0.4436], ["H", "2i", 0.0952, 0.889, 0.9037], ["H", "2i", 0.0952, 0.6456, 0.6987], ["H", "2i", 0.1178, 0.3976, 0.1448], ["H", "2i", 0.1572, 0.9554, 0.1697], ["H", "2i", 0.1534, 0.6946, 0.3836], ["H", "2i", 0.1793, 0.9627, 0.5907], ["H", "2i", 0.2054, 0.0673, 0.3748], ["H", "2i", 0.2285, 0.2362, 0.0822], ["H", "2i", 0.2932, 0.3494, 0.2896], ["H", "2i", 0.3214, 0.6402, 0.5284], ["H", "2i", 0.3592, 0.0081, 0.8797], ["H", "2i", 0.3893, 0.8218, 0.4577], ["H", "2i", 0.4398, 0.8239, 0.8212], ["H", "2i", 0.5077, 1.008, 0.7505], ["O", "2i", 0.2762, 0.7174, 0.0674], ["N", "2i", 0.0574, 0.7514, 0.6655], ["N", "2i", 0.2019, 0.4745, 0.749], ["N", "2i", 0.2236, 0.3503, 0.6353], ["N", "2i", 0.3723, 0.2934, 0.6899]], "relaxed_in": "r²SCAN+rVV10", "starting_structure": "a measured one from the Crystallography Open Database"}, "values": {"mean_charges_e": {"C": 0.27, "H": 0.09, "O": -1.17, "N": -0.69}, "charges_of_unlike_sites_e": {"C1": 0.32, "C2": -0.04, "C3": -0.03, "C4": 0.31, "C5": -0.04, "C6": 0.45, "C7": 1.06, "C8": -0.02, "C9": 0.45, "H1": 0.02, "H2": 0.5, "H3": 0.04, "H4": 0.49, "H5": 0.05, "H6": 0.06, "H7": 0.04, "H8": 0.04, "H9": 0.03, "H10": 0.01, "H11": 0.02, "H12": 0.01, "H13": 0.01, "H14": 0.06, "H15": 0.01, "H16": 0.06, "N1": -1.13, "N2": -0.76, "N3": -0.2, "N4": -0.67}, "mean_basin_volumes_Å3": {"C": 8.6, "H": 6.1, "O": 18.4, "N": 13.1}}, "ground_state": {"method": "r²SCAN+rVV10", "program": "our DFT code", "energy_above_hull_meV_per_atom": 167, "magnetic_order": "none"}, "run_times": {"this_property": ["Our DFT code, r²SCAN+rVV10 single point with Bader charges (60 atoms, 96 k-points): 43 s on 16 vCPUs (Intel Xeon)."]}}